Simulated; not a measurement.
{"material": "amorphous Y₀.₇Hf₀.₃O₁.₆₅ on GaN", "family": "amorphous insulators on GaN and silicon carbide", "design": {"channel": "GaN", "host": "Y", "guest": "Hf", "share": 0.3, "nitrogen": 0}, "what": "one periodic stack of amorphous Y₀.₇Hf₀.₃O₁.₆₅ and GaN(0001), with two interfaces", "formula": "Ga120Hf12Y28H18N120O75", "method": "Quenched from the melt with the learned potential PET-MAD, and partly relaxed in r²SCAN with the channel's inner planes held. The barriers use this stack's line-up, HSE06 edges for the channel, and dielectric-dependent PBE0 edges for the vibrating glass. The channel is two mirrored halves, whose backs are capped with hydrogen and face each other across a gap.", "check_against_measurements": {"summary": "Barriers for holes were compared with 18 photoemission values from three groups, mostly of simple oxides on GaN. A change of insulator within one group's values was 0.63 eV off, against 1.03 eV for predicting no change, but among the metal oxides alone it was hardly better than predicting no change. Barriers for electrons failed the same check (1.6 eV off, no better than no change), and oxynitrides, the interface's own dipole and the other properties are unchecked.", "properties": {"barrier for holes": {"bar": "missed, with an error in a change of 0.63 eV, where 0.5 was allowed and predicting no change gives 1.03", "least_change_taken_as_resolved": "0.65 eV"}}, "failed": {"barrier for electrons": "an error in a change of 1.63 eV, against a bar of 0.50 and 1.60 for predicting no change"}}, "known_limit": "Against 12 measured cases on GaN and SiC, ten of this method's conduction edges were within about 0.8 eV, as often high as low. MgO's was about 3 eV too low, and that of an oxide of Al and Ti 1.5 eV too high. So a change in the barrier for electrons between insulators was no better than predicting none.", "caveats": ["By our own rule, a cell is partly crystallised if its cations' strongest Bragg peak is over half a perfect crystal's. Glassy ones have 0.15 to 0.4 of it, and some lie between.", "The hybrid's gaps of these glasses can miss those of real films by about 2 eV either way. Silica's is 9.9 eV against a measured 8.9 (Afanas'ev and Stesmans, 2000), and MgO's barriers on GaN are 2.3 eV for holes and 0.1 for electrons, against a measured 1.2 and 2.8 (Supardan and colleagues, 2019)."], "quench_ps": 13.8, "partly_crystallised": false, "strongest_bragg_peak_of_the_cations": 0.471, "barriers_ev": {"electrons": 1.661, "holes": 1.081}, "r2scan_gap_at_one_k_point_ev": 2.183, "largest_force_left_ev_angstrom": 0.059, "structure_from_learned_potential": {"lattice_angstrom": [[9.567, 5.524, 0.0], [-9.567, 5.524, 0.0], [0.0, 0.0, 47.821]], "sites_fractional": [["Ga", 0.0014, 0.4993, 0.5788], ["Ga", 0.1611, 0.8312, 0.5883], ["Ga", 0.9985, 0.0037, 0.5863], ["Ga", 0.1737, 0.3377, 0.5862], ["Ga", 0.3359, 0.6755, 0.5886], ["Ga", 0.329, 0.1555, 0.5872], ["Ga", 0.4968, 0.4976, 0.5868], ["Ga", 0.6631, 0.8267, 0.5864], ["Ga", 0.5025, 0.001, 0.5856], ["Ga", 0.6718, 0.3307, 0.5886], ["Ga", 0.8271, 0.6618, 0.5888], ["Ga", 0.8327, 0.1652, 0.5869], ["N", 0.1661, 0.6685, 0.5731], ["N", 0.3298, 0.9916, 0.5728], ["N", 0.1689, 0.1681, 0.5733], ["N", 0.3352, 0.5071, 0.5734], ["N", 0.5004, 0.8334, 0.5726], ["N", 0.5002, 0.3283, 0.5749], ["N", 0.6648, 0.6611, 0.573], ["N", 0.8298, 0.9977, 0.573], ["N", 0.6698, 0.1686, 0.5728], ["N", 0.8335, 0.4997, 0.5736], ["N", 0.9945, 0.8314, 0.5744], ["N", 0.0016, 0.3317, 0.5729], ["Ga", 0.1693, 0.6695, 0.5319], ["Ga", 0.3329, 0.9989, 0.5325], ["Ga", 0.1674, 0.1666, 0.5325], ["Ga", 0.3342, 0.5018, 0.5327], ["Ga", 0.5002, 0.8332, 0.5324], ["Ga", 0.4999, 0.3324, 0.5334], ["Ga", 0.6665, 0.666, 0.5326], ["Ga", 0.8325, 0.9992, 0.5325], ["Ga", 0.667, 0.1672, 0.5324], ["Ga", 0.8309, 0.5001, 0.532], ["Ga", 0.9992, 0.8328, 0.5333], ["Ga", 0.0, 0.3309, 0.5315], ["N", 0.0, 0.5, 0.519], ["N", 0.1667, 0.8333, 0.519], ["N", 0.0, 0.0, 0.519], ["N", 0.1667, 0.3333, 0.519], ["N", 0.3333, 0.6667, 0.519], ["N", 0.3333, 0.1667, 0.519], ["N", 0.5, 0.5, 0.519], ["N", 0.6667, 0.8333, 0.519], ["N", 0.5, 0.0, 0.519], ["N", 0.6667, 0.3333, 0.519], ["N", 0.8333, 0.6667, 0.519], ["N", 0.8333, 0.1667, 0.519], ["Ga", 0.0, 0.5, 0.4781], ["Ga", 0.1667, 0.8333, 0.4781], ["Ga", 0.0, 0.0, 0.4781], ["Ga", 0.1667, 0.3333, 0.4781], ["Ga", 0.3333, 0.6667, 0.4781], ["Ga", 0.3333, 0.1667, 0.4781], ["Ga", 0.5, 0.5, 0.4781], ["Ga", 0.6667, 0.8333, 0.4781], ["Ga", 0.5, 0.0, 0.4781], ["Ga", 0.6667, 0.3333, 0.4781], ["Ga", 0.8333, 0.6667, 0.4781], ["Ga", 0.8333, 0.1667, 0.4781], ["N", 0.1667, 0.6667, 0.4647], ["N", 0.3333, 1.0, 0.4647], ["N", 0.1667, 0.1667, 0.4647], ["N", 0.3333, 0.5, 0.4647], ["N", 0.5, 0.8333, 0.4647], ["N", 0.5, 0.3333, 0.4647], ["N", 0.6667, 0.6667, 0.4647], ["N", 0.8333, 1.0, 0.4647], ["N", 0.6667, 0.1667, 0.4647], ["N", 0.8333, 0.5, 0.4647], ["N", 0.0, 0.8333, 0.4647], ["N", 1.0, 0.3333, 0.4647], ["Ga", 0.1667, 0.6667, 0.4238], ["Ga", 0.3333, 1.0, 0.4238], ["Ga", 0.1667, 0.1667, 0.4238], ["Ga", 0.3333, 0.5, 0.4238], ["Ga", 0.5, 0.8333, 0.4238], ["Ga", 0.5, 0.3333, 0.4238], ["Ga", 0.6667, 0.6667, 0.4238], ["Ga", 0.8333, 1.0, 0.4238], ["Ga", 0.6667, 0.1667, 0.4238], ["Ga", 0.8333, 0.5, 0.4238], ["Ga", 0.0, 0.8333, 0.4238], ["Ga", 1.0, 0.3333, 0.4238], ["N", 0.0, 0.5, 0.4104], ["N", 0.1667, 0.8333, 0.4104], ["N", 0.0, 0.0, 0.4104], ["N", 0.1667, 0.3333, 0.4104], ["N", 0.3333, 0.6667, 0.4104], ["N", 0.3333, 0.1667, 0.4104], ["N", 0.5, 0.5, 0.4104], ["N", 0.6667, 0.8333, 0.4104], ["N", 0.5, 0.0, 0.4104], ["N", 0.6667, 0.3333, 0.4104], ["N", 0.8333, 0.6667, 0.4104], ["N", 0.8333, 0.1667, 0.4104], ["Ga", 0.0, 0.5, 0.3695], ["Ga", 0.1667, 0.8333, 0.3695], ["Ga", 0.0, 0.0, 0.3695], ["Ga", 0.1667, 0.3333, 0.3695], ["Ga", 0.3333, 0.6667, 0.3695], ["Ga", 0.3333, 0.1667, 0.3695], ["Ga", 0.5, 0.5, 0.3695], ["Ga", 0.6667, 0.8333, 0.3695], ["Ga", 0.5, 0.0, 0.3695], ["Ga", 0.6667, 0.3333, 0.3695], ["Ga", 0.8333, 0.6667, 0.3695], ["Ga", 0.8333, 0.1667, 0.3695], ["N", 0.1667, 0.6667, 0.3561], ["N", 0.3333, 1.0, 0.3561], ["N", 0.1667, 0.1667, 0.3561], ["N", 0.3333, 0.5, 0.3561], ["N", 0.5, 0.8333, 0.3561], ["N", 0.5, 0.3333, 0.3561], ["N", 0.6667, 0.6667, 0.3561], ["N", 0.8333, 1.0, 0.3561], ["N", 0.6667, 0.1667, 0.3561], ["N", 0.8333, 0.5, 0.3561], ["N", 0.0, 0.8333, 0.3561], ["N", 1.0, 0.3333, 0.3561], ["H", 0.3333, 1.0, 0.3348], ["H", 0.1667, 0.1667, 0.3348], ["H", 0.3333, 0.5, 0.3348], ["H", 0.5, 0.8333, 0.3348], ["H", 0.6667, 0.6667, 0.3348], ["H", 0.6667, 0.1667, 0.3348], ["H", 0.8333, 0.5, 0.3348], ["H", 0.0, 0.8333, 0.3348], ["H", 1.0, 0.3333, 0.3348], ["Ga", 0.0055, 0.5093, 0.9987], ["Ga", 0.1699, 0.8411, 0.001], ["Ga", 0.0042, 0.0042, 0.0005], ["Ga", 0.1739, 0.3394, 0.9985], ["Ga", 0.3408, 0.6754, 0.9982], ["Ga", 0.3375, 0.1706, 0.9986], ["Ga", 0.5038, 0.506, 0.0071], ["Ga", 0.6688, 0.841, 0.0007], ["Ga", 0.5029, 0.0024, 0.9975], ["Ga", 0.6759, 0.3404, 0.0012], ["Ga", 0.8384, 0.6711, 0.9985], ["Ga", 0.836, 0.1706, 0.0068], ["N", 0.1729, 0.6732, 0.013], ["N", 0.3399, 0.0071, 0.0132], ["N", 0.1719, 0.172, 0.013], ["N", 0.3377, 0.5084, 0.014], ["N", 0.5029, 0.8396, 0.0138], ["N", 0.5037, 0.3371, 0.0131], ["N", 0.6716, 0.6731, 0.0135], ["N", 0.8394, 0.0054, 0.0145], ["N", 0.6677, 0.1683, 0.014], ["N", 0.8398, 0.5073, 0.0141], ["N", 0.0011, 0.8368, 0.014], ["N", 0.0051, 0.3398, 0.0122], ["Ga", 0.1679, 0.6678, 0.0537], ["Ga", 0.3346, 0.0008, 0.0538], ["Ga", 0.1677, 0.1673, 0.0538], ["Ga", 0.3324, 0.5017, 0.0549], ["Ga", 0.4995, 0.8341, 0.054], ["Ga", 0.4998, 0.3317, 0.0548], ["Ga", 0.6695, 0.6691, 0.0549], ["Ga", 0.8344, 0.9994, 0.0553], ["Ga", 0.6646, 0.1656, 0.0549], ["Ga", 0.835, 0.5017, 0.0542], ["Ga", 0.0002, 0.8333, 0.0543], ["Ga", 0.0025, 0.3363, 0.0544], ["N", 0.0, 0.5, 0.0677], ["N", 0.1667, 0.8333, 0.0677], ["N", 0.0, 0.0, 0.0677], ["N", 0.1667, 0.3333, 0.0677], ["N", 0.3333, 0.6667, 0.0677], ["N", 0.3333, 0.1667, 0.0677], ["N", 0.5, 0.5, 0.0677], ["N", 0.6667, 0.8333, 0.0677], ["N", 0.5, 0.0, 0.0677], ["N", 0.6667, 0.3333, 0.0677], ["N", 0.8333, 0.6667, 0.0677], ["N", 0.8333, 0.1667, 0.0677], ["Ga", 0.0, 0.5, 0.1086], ["Ga", 0.1667, 0.8333, 0.1086], ["Ga", 0.0, 0.0, 0.1086], ["Ga", 0.1667, 0.3333, 0.1086], ["Ga", 0.3333, 0.6667, 0.1086], ["Ga", 0.3333, 0.1667, 0.1086], ["Ga", 0.5, 0.5, 0.1086], ["Ga", 0.6667, 0.8333, 0.1086], ["Ga", 0.5, 0.0, 0.1086], ["Ga", 0.6667, 0.3333, 0.1086], ["Ga", 0.8333, 0.6667, 0.1086], ["Ga", 0.8333, 0.1667, 0.1086], ["N", 0.1667, 0.6667, 0.122], ["N", 0.3333, 1.0, 0.122], ["N", 0.1667, 0.1667, 0.122], ["N", 0.3333, 0.5, 0.122], ["N", 0.5, 0.8333, 0.122], ["N", 0.5, 0.3333, 0.122], ["N", 0.6667, 0.6667, 0.122], ["N", 0.8333, 1.0, 0.122], ["N", 0.6667, 0.1667, 0.122], ["N", 0.8333, 0.5, 0.122], ["N", 0.0, 0.8333, 0.122], ["N", 1.0, 0.3333, 0.122], ["Ga", 0.1667, 0.6667, 0.1629], ["Ga", 0.3333, 1.0, 0.1629], ["Ga", 0.1667, 0.1667, 0.1629], ["Ga", 0.3333, 0.5, 0.1629], ["Ga", 0.5, 0.8333, 0.1629], ["Ga", 0.5, 0.3333, 0.1629], ["Ga", 0.6667, 0.6667, 0.1629], ["Ga", 0.8333, 1.0, 0.1629], ["Ga", 0.6667, 0.1667, 0.1629], ["Ga", 0.8333, 0.5, 0.1629], ["Ga", 0.0, 0.8333, 0.1629], ["Ga", 1.0, 0.3333, 0.1629], ["N", 0.0, 0.5, 0.1763], ["N", 0.1667, 0.8333, 0.1763], ["N", 0.0, 0.0, 0.1763], ["N", 0.1667, 0.3333, 0.1763], ["N", 0.3333, 0.6667, 0.1763], ["N", 0.3333, 0.1667, 0.1763], ["N", 0.5, 0.5, 0.1763], ["N", 0.6667, 0.8333, 0.1763], ["N", 0.5, 0.0, 0.1763], ["N", 0.6667, 0.3333, 0.1763], ["N", 0.8333, 0.6667, 0.1763], ["N", 0.8333, 0.1667, 0.1763], ["Ga", 0.0, 0.5, 0.2172], ["Ga", 0.1667, 0.8333, 0.2172], ["Ga", 0.0, 0.0, 0.2172], ["Ga", 0.1667, 0.3333, 0.2172], ["Ga", 0.3333, 0.6667, 0.2172], ["Ga", 0.3333, 0.1667, 0.2172], ["Ga", 0.5, 0.5, 0.2172], ["Ga", 0.6667, 0.8333, 0.2172], ["Ga", 0.5, 0.0, 0.2172], ["Ga", 0.6667, 0.3333, 0.2172], ["Ga", 0.8333, 0.6667, 0.2172], ["Ga", 0.8333, 0.1667, 0.2172], ["N", 0.1667, 0.6667, 0.2306], ["N", 0.3333, 1.0, 0.2306], ["N", 0.1667, 0.1667, 0.2306], ["N", 0.3333, 0.5, 0.2306], ["N", 0.5, 0.8333, 0.2306], ["N", 0.5, 0.3333, 0.2306], ["N", 0.6667, 0.6667, 0.2306], ["N", 0.8333, 1.0, 0.2306], ["N", 0.6667, 0.1667, 0.2306], ["N", 0.8333, 0.5, 0.2306], ["N", 0.0, 0.8333, 0.2306], ["N", 1.0, 0.3333, 0.2306], ["H", 0.3333, 1.0, 0.252], ["H", 0.1667, 0.1667, 0.252], ["H", 0.3333, 0.5, 0.252], ["H", 0.5, 0.8333, 0.252], ["H", 0.6667, 0.6667, 0.252], ["H", 0.6667, 0.1667, 0.252], ["H", 0.8333, 0.5, 0.252], ["H", 0.0, 0.8333, 0.252], ["H", 1.0, 0.3333, 0.252], ["O", 0.8932, 0.6813, 0.8475], ["Y", 0.5646, 0.2513, 0.8387], ["Y", 0.4954, 0.3087, 0.6436], ["O", 0.2206, 0.9141, 0.9074], ["Y", 0.7989, 0.6068, 0.7488], ["O", 0.2373, 0.2479, 0.8529], ["O", 0.5122, 0.0138, 0.9594], ["O", 0.4815, 0.4806, 0.6251], ["O", 0.0742, 0.9843, 0.6849], ["O", 0.1075, 0.5716, 0.7916], ["O", 0.1749, 0.7578, 0.856], ["O", 0.85, 0.101, 0.6831], ["O", 0.5204, 0.4835, 0.8142], ["O", 0.5578, 0.4082, 0.9233], ["O", 0.3308, 0.1224, 0.6249], ["Y", 0.1891, 0.5641, 0.8752], ["O", 0.8121, 0.6471, 0.6276], ["O", 0.3332, 0.6776, 0.7214], ["Y", 0.3507, 0.3982, 0.9306], ["O", 0.1259, 0.1826, 0.7931], ["O", 0.6411, 0.4504, 0.6772], ["O", 0.5338, 0.3877, 0.8667], ["O", 0.0643, 0.9628, 0.8562], ["Y", 0.8122, 0.8338, 0.9349], ["Y", 0.6777, 0.9852, 0.6471], ["O", 0.3533, 0.5328, 0.7717], ["O", 0.1175, 0.4324, 0.7426], ["Y", 0.9657, 0.2969, 0.7098], ["Hf", 0.0866, 0.1254, 0.8809], ["Hf", 0.3517, 0.9209, 0.879], ["O", 0.2583, 0.8659, 0.6976], ["O", 0.0354, 0.421, 0.6687], ["Hf", 0.186, 0.635, 0.7525], ["O", 0.7426, 0.9778, 0.9083], ["O", 0.7627, 0.2938, 0.9127], ["Y", 0.5486, 0.1984, 0.9342], ["O", 0.3426, 0.1712, 0.9593], ["Hf", 0.0689, 0.8241, 0.7101], ["O", 0.0178, 0.5392, 0.9609], ["Y", 0.1644, 0.4023, 0.7936], ["O", 0.356, 0.6996, 0.9602], ["Hf", 0.6216, 0.5644, 0.8943], ["O", 0.5815, 0.6725, 0.9216], ["O", 0.006, 0.9993, 0.962], ["Y", 0.3499, 0.4875, 0.7201], ["Y", 0.588, 0.2864, 0.7128], ["O", 0.2144, 0.3698, 0.9624], ["Y", 0.2568, 0.53, 0.6526], ["O", 0.5119, 0.9399, 0.6766], ["Y", 0.3391, 0.9447, 0.6494], ["O", 0.1722, 0.8666, 0.9625], ["O", 0.8438, 0.1672, 0.6251], ["Y", 0.5518, 0.7512, 0.7655], ["O", 0.8235, 0.6637, 0.9031], ["O", 0.1794, 0.3551, 0.6243], ["O", 0.8307, 0.6713, 0.9607], ["O", 0.3792, 0.0613, 0.8498], ["Hf", 0.011, 0.776, 0.8809], ["O", 0.3942, 0.1692, 0.6816], ["O", 0.3293, 0.4797, 0.8894], ["O", 0.1757, 0.0133, 0.7378], ["Y", 0.9692, 0.8402, 0.6471], ["Y", 0.5387, 0.8579, 0.9305], ["O", 0.4238, 0.1877, 0.797], ["Hf", 0.8129, 0.9403, 0.7097], ["O", 0.4888, 0.073, 0.732], ["O", 0.5206, 0.0111, 0.6236], ["O", 0.6473, 0.8045, 0.6243], ["O", 0.6275, 0.8853, 0.7276], ["Y", 0.0218, 0.1949, 0.6497], ["O", 0.8936, 0.8285, 0.7314], ["Y", 0.338, 0.0148, 0.7661], ["O", 0.588, 0.5979, 0.7458], ["Y", 0.8404, 0.5029, 0.9343], ["O", 0.778, 0.8332, 0.6743], ["O", 0.2208, 0.1888, 0.9125], ["O", 0.9987, 0.0215, 0.6245], ["O", 0.0385, 0.6153, 0.9025], ["Y", 0.1916, 0.7115, 0.9382], ["Hf", 0.7668, 0.1522, 0.8886], ["Y", 0.9877, 0.9908, 0.7683], ["O", 0.2496, 0.5004, 0.8354], ["O", 0.6856, 0.8721, 0.964], ["Hf", 0.1646, 0.0193, 0.9389], ["O", 0.0405, 0.6799, 0.7406], ["Hf", 0.398, 0.4561, 0.8502], ["O", 0.6967, 0.339, 0.9642], ["Y", 0.8485, 0.4691, 0.6631], ["O", 0.6935, 0.343, 0.6271], ["O", 0.4308, 0.5678, 0.6794], ["Y", 0.478, 0.3924, 0.7724], ["Y", 0.6245, 0.6367, 0.6555], ["O", 0.1406, 0.8256, 0.6268], ["O", 0.1339, 0.9126, 0.7934], ["O", 0.7042, 0.1886, 0.8526], ["Y", 0.0438, 0.707, 0.813], ["O", 0.8443, 0.635, 0.7918], ["O", 0.3603, 0.827, 0.7642], ["Y", 0.7223, 0.6826, 0.8221], ["O", 0.3416, 0.7472, 0.899], ["O", 0.3754, 0.3009, 0.7316], ["Hf", 0.4451, 0.8905, 0.7144], ["O", 0.8006, 0.3459, 0.7023], ["O", 0.7468, 0.8385, 0.7899], ["Hf", 0.2373, 0.1538, 0.7042], ["O", 0.1766, 0.2902, 0.6924], ["O", 0.9564, 0.6863, 0.6813], ["O", 0.9414, 0.1, 0.7361], ["O", 0.582, 0.6463, 0.8593], ["O", 0.9739, 0.2187, 0.8807], ["O", 0.3174, 0.7012, 0.626], ["Y", 0.2195, 0.0897, 0.8234], ["O", 0.652, 0.3886, 0.7531], ["O", 0.0037, 0.9366, 0.9075], ["O", 0.529, 0.0359, 0.9005]]}, "structure_after_r2scan": {"lattice_angstrom": [[9.567, 5.524, 0.0], [-9.567, 5.524, 0.0], [0.0, 0.0, 47.821]], "sites_fractional": [["Ga", 0.0003, 0.4973, 0.5791], ["Ga", 0.1609, 0.8287, 0.5881], ["Ga", 0.9963, 0.9997, 0.5862], ["Ga", 0.1712, 0.3341, 0.5859], ["Ga", 0.3339, 0.6706, 0.5883], ["Ga", 0.327, 0.153, 0.5871], ["Ga", 0.4951, 0.4941, 0.5868], ["Ga", 0.6609, 0.8236, 0.5865], ["Ga", 0.4999, 0.9977, 0.5861], ["Ga", 0.6699, 0.3279, 0.5884], ["Ga", 0.8248, 0.6586, 0.5882], ["Ga", 0.8306, 0.1617, 0.587], ["N", 0.1651, 0.666, 0.573], ["N", 0.3288, 0.9898, 0.5728], ["N", 0.1666, 0.1647, 0.5732], ["N", 0.3335, 0.5031, 0.5733], ["N", 0.4987, 0.8309, 0.5728], ["N", 0.4987, 0.3256, 0.5746], ["N", 0.6624, 0.6584, 0.5729], ["N", 0.8279, 0.9945, 0.573], ["N", 0.6675, 0.1651, 0.573], ["N", 0.8319, 0.4968, 0.5734], ["N", 0.9936, 0.8284, 0.5743], ["N", 0.9993, 0.329, 0.573], ["Ga", 0.1691, 0.6693, 0.532], ["Ga", 0.3329, 0.9987, 0.5326], ["Ga", 0.1671, 0.1662, 0.5325], ["Ga", 0.3341, 0.5014, 0.5328], ["Ga", 0.5, 0.8332, 0.5326], ["Ga", 0.4997, 0.3321, 0.5334], ["Ga", 0.6661, 0.6658, 0.5326], ["Ga", 0.8322, 0.9988, 0.5326], ["Ga", 0.6666, 0.1665, 0.5326], ["Ga", 0.8309, 0.4998, 0.532], ["Ga", 0.9991, 0.8326, 0.5333], ["Ga", 0.9998, 0.3307, 0.5317], ["N", 0.0, 0.5, 0.519], ["N", 0.1667, 0.8333, 0.519], ["N", 0.0, 0.0, 0.519], ["N", 0.1667, 0.3333, 0.519], ["N", 0.3333, 0.6667, 0.519], ["N", 0.3333, 0.1667, 0.519], ["N", 0.5, 0.5, 0.519], ["N", 0.6667, 0.8333, 0.519], ["N", 0.5, 0.0, 0.519], ["N", 0.6667, 0.3333, 0.519], ["N", 0.8333, 0.6667, 0.519], ["N", 0.8333, 0.1667, 0.519], ["Ga", 0.0, 0.5, 0.4781], ["Ga", 0.1667, 0.8333, 0.4781], ["Ga", 0.0, 0.0, 0.4781], ["Ga", 0.1667, 0.3333, 0.4781], ["Ga", 0.3333, 0.6667, 0.4781], ["Ga", 0.3333, 0.1667, 0.4781], ["Ga", 0.5, 0.5, 0.4781], ["Ga", 0.6667, 0.8333, 0.4781], ["Ga", 0.5, 0.0, 0.4781], ["Ga", 0.6667, 0.3333, 0.4781], ["Ga", 0.8333, 0.6667, 0.4781], ["Ga", 0.8333, 0.1667, 0.4781], ["N", 0.1667, 0.6667, 0.4647], ["N", 0.3333, 1.0, 0.4647], ["N", 0.1667, 0.1667, 0.4647], ["N", 0.3333, 0.5, 0.4647], ["N", 0.5, 0.8333, 0.4647], ["N", 0.5, 0.3333, 0.4647], ["N", 0.6667, 0.6667, 0.4647], ["N", 0.8333, 1.0, 0.4647], ["N", 0.6667, 0.1667, 0.4647], ["N", 0.8333, 0.5, 0.4647], ["N", 0.0, 0.8333, 0.4647], ["N", 1.0, 0.3333, 0.4647], ["Ga", 0.1667, 0.6667, 0.4238], ["Ga", 0.3333, 1.0, 0.4238], ["Ga", 0.1667, 0.1667, 0.4238], ["Ga", 0.3333, 0.5, 0.4238], ["Ga", 0.5, 0.8333, 0.4238], ["Ga", 0.5, 0.3333, 0.4238], ["Ga", 0.6667, 0.6667, 0.4238], ["Ga", 0.8333, 1.0, 0.4238], ["Ga", 0.6667, 0.1667, 0.4238], ["Ga", 0.8333, 0.5, 0.4238], ["Ga", 0.0, 0.8333, 0.4238], ["Ga", 1.0, 0.3333, 0.4238], ["N", 0.0, 0.5, 0.4104], ["N", 0.1667, 0.8333, 0.4104], ["N", 0.0, 0.0, 0.4104], ["N", 0.1667, 0.3333, 0.4104], ["N", 0.3333, 0.6667, 0.4104], ["N", 0.3333, 0.1667, 0.4104], ["N", 0.5, 0.5, 0.4104], ["N", 0.6667, 0.8333, 0.4104], ["N", 0.5, 0.0, 0.4104], ["N", 0.6667, 0.3333, 0.4104], ["N", 0.8333, 0.6667, 0.4104], ["N", 0.8333, 0.1667, 0.4104], ["Ga", 0.0, 0.5, 0.3695], ["Ga", 0.1667, 0.8333, 0.3695], ["Ga", 0.0, 0.0, 0.3695], ["Ga", 0.1667, 0.3333, 0.3695], ["Ga", 0.3333, 0.6667, 0.3695], ["Ga", 0.3333, 0.1667, 0.3695], ["Ga", 0.5, 0.5, 0.3695], ["Ga", 0.6667, 0.8333, 0.3695], ["Ga", 0.5, 0.0, 0.3695], ["Ga", 0.6667, 0.3333, 0.3695], ["Ga", 0.8333, 0.6667, 0.3695], ["Ga", 0.8333, 0.1667, 0.3695], ["N", 0.1667, 0.6667, 0.3561], ["N", 0.3333, 1.0, 0.3561], ["N", 0.1667, 0.1667, 0.3561], ["N", 0.3333, 0.5, 0.3561], ["N", 0.5, 0.8333, 0.3561], ["N", 0.5, 0.3333, 0.3561], ["N", 0.6667, 0.6667, 0.3561], ["N", 0.8333, 1.0, 0.3561], ["N", 0.6667, 0.1667, 0.3561], ["N", 0.8333, 0.5, 0.3561], ["N", 0.0, 0.8333, 0.3561], ["N", 1.0, 0.3333, 0.3561], ["H", 0.3333, 1.0, 0.3348], ["H", 0.1667, 0.1667, 0.3348], ["H", 0.3333, 0.5, 0.3348], ["H", 0.5, 0.8333, 0.3348], ["H", 0.6667, 0.6667, 0.3348], ["H", 0.6667, 0.1667, 0.3348], ["H", 0.8333, 0.5, 0.3348], ["H", 0.0, 0.8333, 0.3348], ["H", 1.0, 0.3333, 0.3348], ["Ga", 0.0023, 0.5071, 0.9984], ["Ga", 0.1675, 0.8394, 0.0008], ["Ga", 0.0017, 0.0023, 0.0002], ["Ga", 0.1712, 0.3373, 0.9983], ["Ga", 0.3382, 0.6736, 0.9982], ["Ga", 0.3343, 0.1681, 0.9982], ["Ga", 0.5021, 0.5046, 0.0071], ["Ga", 0.6664, 0.8393, 0.0005], ["Ga", 0.5005, 0.0005, 0.9975], ["Ga", 0.6736, 0.3379, 0.0008], ["Ga", 0.836, 0.6692, 0.9982], ["Ga", 0.8339, 0.1692, 0.0062], ["N", 0.1702, 0.6715, 0.0129], ["N", 0.3374, 0.0055, 0.0131], ["N", 0.1697, 0.17, 0.0129], ["N", 0.3354, 0.5063, 0.0138], ["N", 0.5007, 0.8377, 0.0138], ["N", 0.5015, 0.3352, 0.0128], ["N", 0.67, 0.672, 0.0135], ["N", 0.8375, 0.0042, 0.0143], ["N", 0.6659, 0.1665, 0.014], ["N", 0.8371, 0.5053, 0.0139], ["N", 0.999, 0.8351, 0.0138], ["N", 0.0031, 0.3384, 0.0122], ["Ga", 0.1674, 0.6677, 0.0535], ["Ga", 0.3342, 0.0006, 0.0536], ["Ga", 0.1673, 0.1669, 0.0536], ["Ga", 0.3319, 0.5015, 0.0547], ["Ga", 0.4992, 0.834, 0.0539], ["Ga", 0.4995, 0.3314, 0.0546], ["Ga", 0.6695, 0.6691, 0.0547], ["Ga", 0.8343, 0.9995, 0.055], ["Ga", 0.6645, 0.1654, 0.0548], ["Ga", 0.8347, 0.5016, 0.054], ["Ga", 0.9999, 0.8331, 0.0541], ["Ga", 0.002, 0.336, 0.0541], ["N", 0.0, 0.5, 0.0677], ["N", 0.1667, 0.8333, 0.0677], ["N", 0.0, 0.0, 0.0677], ["N", 0.1667, 0.3333, 0.0677], ["N", 0.3333, 0.6667, 0.0677], ["N", 0.3333, 0.1667, 0.0677], ["N", 0.5, 0.5, 0.0677], ["N", 0.6667, 0.8333, 0.0677], ["N", 0.5, 0.0, 0.0677], ["N", 0.6667, 0.3333, 0.0677], ["N", 0.8333, 0.6667, 0.0677], ["N", 0.8333, 0.1667, 0.0677], ["Ga", 0.0, 0.5, 0.1086], ["Ga", 0.1667, 0.8333, 0.1086], ["Ga", 0.0, 0.0, 0.1086], ["Ga", 0.1667, 0.3333, 0.1086], ["Ga", 0.3333, 0.6667, 0.1086], ["Ga", 0.3333, 0.1667, 0.1086], ["Ga", 0.5, 0.5, 0.1086], ["Ga", 0.6667, 0.8333, 0.1086], ["Ga", 0.5, 0.0, 0.1086], ["Ga", 0.6667, 0.3333, 0.1086], ["Ga", 0.8333, 0.6667, 0.1086], ["Ga", 0.8333, 0.1667, 0.1086], ["N", 0.1667, 0.6667, 0.122], ["N", 0.3333, 1.0, 0.122], ["N", 0.1667, 0.1667, 0.122], ["N", 0.3333, 0.5, 0.122], ["N", 0.5, 0.8333, 0.122], ["N", 0.5, 0.3333, 0.122], ["N", 0.6667, 0.6667, 0.122], ["N", 0.8333, 1.0, 0.122], ["N", 0.6667, 0.1667, 0.122], ["N", 0.8333, 0.5, 0.122], ["N", 0.0, 0.8333, 0.122], ["N", 1.0, 0.3333, 0.122], ["Ga", 0.1667, 0.6667, 0.1629], ["Ga", 0.3333, 1.0, 0.1629], ["Ga", 0.1667, 0.1667, 0.1629], ["Ga", 0.3333, 0.5, 0.1629], ["Ga", 0.5, 0.8333, 0.1629], ["Ga", 0.5, 0.3333, 0.1629], ["Ga", 0.6667, 0.6667, 0.1629], ["Ga", 0.8333, 1.0, 0.1629], ["Ga", 0.6667, 0.1667, 0.1629], ["Ga", 0.8333, 0.5, 0.1629], ["Ga", 0.0, 0.8333, 0.1629], ["Ga", 1.0, 0.3333, 0.1629], ["N", 0.0, 0.5, 0.1763], ["N", 0.1667, 0.8333, 0.1763], ["N", 0.0, 0.0, 0.1763], ["N", 0.1667, 0.3333, 0.1763], ["N", 0.3333, 0.6667, 0.1763], ["N", 0.3333, 0.1667, 0.1763], ["N", 0.5, 0.5, 0.1763], ["N", 0.6667, 0.8333, 0.1763], ["N", 0.5, 0.0, 0.1763], ["N", 0.6667, 0.3333, 0.1763], ["N", 0.8333, 0.6667, 0.1763], ["N", 0.8333, 0.1667, 0.1763], ["Ga", 0.0, 0.5, 0.2172], ["Ga", 0.1667, 0.8333, 0.2172], ["Ga", 0.0, 0.0, 0.2172], ["Ga", 0.1667, 0.3333, 0.2172], ["Ga", 0.3333, 0.6667, 0.2172], ["Ga", 0.3333, 0.1667, 0.2172], ["Ga", 0.5, 0.5, 0.2172], ["Ga", 0.6667, 0.8333, 0.2172], ["Ga", 0.5, 0.0, 0.2172], ["Ga", 0.6667, 0.3333, 0.2172], ["Ga", 0.8333, 0.6667, 0.2172], ["Ga", 0.8333, 0.1667, 0.2172], ["N", 0.1667, 0.6667, 0.2306], ["N", 0.3333, 1.0, 0.2306], ["N", 0.1667, 0.1667, 0.2306], ["N", 0.3333, 0.5, 0.2306], ["N", 0.5, 0.8333, 0.2306], ["N", 0.5, 0.3333, 0.2306], ["N", 0.6667, 0.6667, 0.2306], ["N", 0.8333, 1.0, 0.2306], ["N", 0.6667, 0.1667, 0.2306], ["N", 0.8333, 0.5, 0.2306], ["N", 0.0, 0.8333, 0.2306], ["N", 1.0, 0.3333, 0.2306], ["H", 0.3333, 1.0, 0.252], ["H", 0.1667, 0.1667, 0.252], ["H", 0.3333, 0.5, 0.252], ["H", 0.5, 0.8333, 0.252], ["H", 0.6667, 0.6667, 0.252], ["H", 0.6667, 0.1667, 0.252], ["H", 0.8333, 0.5, 0.252], ["H", 0.0, 0.8333, 0.252], ["H", 1.0, 0.3333, 0.252], ["O", 0.8914, 0.6699, 0.8472], ["Y", 0.554, 0.2439, 0.8387], ["Y", 0.4917, 0.3015, 0.6438], ["O", 0.213, 0.9056, 0.9071], ["Y", 0.7902, 0.5943, 0.7494], ["O", 0.227, 0.2365, 0.8523], ["O", 0.5066, 0.0095, 0.9596], ["O", 0.4786, 0.4735, 0.625], ["O", 0.0814, 0.9674, 0.6833], ["O", 0.1021, 0.5555, 0.7903], ["O", 0.1715, 0.7487, 0.8556], ["O", 0.847, 0.0892, 0.6828], ["O", 0.5212, 0.4604, 0.8156], ["O", 0.5551, 0.4041, 0.9243], ["O", 0.3267, 0.1194, 0.6246], ["Y", 0.1865, 0.5574, 0.8753], ["O", 0.8061, 0.6398, 0.6267], ["O", 0.3538, 0.6707, 0.7267], ["Y", 0.3436, 0.3845, 0.9308], ["O", 0.1162, 0.1666, 0.7927], ["O", 0.635, 0.4391, 0.6775], ["O", 0.5218, 0.3745, 0.8684], ["O", 0.0526, 0.9513, 0.8559], ["Y", 0.8041, 0.8278, 0.9346], ["Y", 0.6725, 0.9779, 0.6474], ["O", 0.3512, 0.5035, 0.7735], ["O", 0.1218, 0.4251, 0.7406], ["Y", 0.962, 0.2848, 0.7094], ["Hf", 0.0765, 0.1143, 0.8805], ["Hf", 0.3443, 0.9121, 0.879], ["O", 0.2506, 0.8352, 0.6996], ["O", 0.0303, 0.4083, 0.6688], ["Hf", 0.1791, 0.6232, 0.752], ["O", 0.7342, 0.9682, 0.9078], ["O", 0.7548, 0.2861, 0.9119], ["Y", 0.5428, 0.1915, 0.9338], ["O", 0.3358, 0.1674, 0.9589], ["Hf", 0.0619, 0.8062, 0.7098], ["O", 0.0099, 0.5331, 0.9607], ["Y", 0.1576, 0.387, 0.794], ["O", 0.3492, 0.6949, 0.9603], ["Hf", 0.6116, 0.5573, 0.8946], ["O", 0.5744, 0.6677, 0.9217], ["O", 0.0006, 0.9943, 0.9617], ["Y", 0.3475, 0.4714, 0.7201], ["Y", 0.5817, 0.2723, 0.713], ["O", 0.2062, 0.3627, 0.962], ["Y", 0.2509, 0.5186, 0.6526], ["O", 0.5076, 0.9328, 0.6773], ["Y", 0.3349, 0.9441, 0.6509], ["O", 0.1671, 0.8613, 0.9624], ["O", 0.8393, 0.1587, 0.6251], ["Y", 0.5398, 0.7299, 0.7646], ["O", 0.8144, 0.6559, 0.9024], ["O", 0.1733, 0.3456, 0.6239], ["O", 0.8241, 0.6657, 0.9605], ["O", 0.3694, 0.0528, 0.8502], ["Hf", 0.0037, 0.7661, 0.8808], ["O", 0.389, 0.1511, 0.6812], ["O", 0.3263, 0.4706, 0.8895], ["O", 0.1678, 0.9958, 0.737], ["Y", 0.9652, 0.8283, 0.6467], ["Y", 0.5311, 0.8512, 0.9306], ["O", 0.4129, 0.1721, 0.7972], ["Hf", 0.8087, 0.929, 0.7098], ["O", 0.482, 0.0591, 0.7325], ["O", 0.513, 0.0037, 0.6241], ["O", 0.6428, 0.7986, 0.6244], ["O", 0.6281, 0.8788, 0.7284], ["Y", 0.0182, 0.1839, 0.6495], ["O", 0.8879, 0.8141, 0.7304], ["Y", 0.3285, 0.001, 0.7661], ["O", 0.5784, 0.5805, 0.7444], ["Y", 0.831, 0.4947, 0.9339], ["O", 0.7771, 0.8235, 0.6742], ["O", 0.2133, 0.1794, 0.9117], ["O", 0.9931, 0.0105, 0.6244], ["O", 0.0313, 0.6072, 0.9023], ["Y", 0.1836, 0.7039, 0.9382], ["Hf", 0.756, 0.1417, 0.8882], ["Y", 0.9801, 0.9738, 0.7682], ["O", 0.2453, 0.4913, 0.8355], ["O", 0.6809, 0.8695, 0.9639], ["Hf", 0.1573, 0.0118, 0.9385], ["O", 0.0282, 0.6605, 0.7402], ["Hf", 0.3913, 0.4436, 0.8503], ["O", 0.6923, 0.3303, 0.964], ["Y", 0.8419, 0.4545, 0.6633], ["O", 0.6887, 0.3361, 0.6268], ["O", 0.4256, 0.5592, 0.6795], ["Y", 0.4707, 0.375, 0.773], ["Y", 0.62, 0.6289, 0.6557], ["O", 0.1422, 0.8221, 0.6265], ["O", 0.1219, 0.8983, 0.7932], ["O", 0.6921, 0.175, 0.8518], ["Y", 0.0399, 0.6924, 0.8126], ["O", 0.839, 0.6156, 0.7923], ["O", 0.3431, 0.8128, 0.7661], ["Y", 0.7194, 0.6678, 0.822], ["O", 0.3353, 0.7395, 0.8994], ["O", 0.3718, 0.2827, 0.7313], ["Hf", 0.4446, 0.8798, 0.7151], ["O", 0.792, 0.3266, 0.7016], ["O", 0.7402, 0.8153, 0.7881], ["Hf", 0.2321, 0.1384, 0.704], ["O", 0.1734, 0.2742, 0.6912], ["O", 0.9511, 0.6714, 0.6804], ["O", 0.9429, 0.0883, 0.7351], ["O", 0.5759, 0.6352, 0.8586], ["O", 0.9622, 0.2055, 0.8798], ["O", 0.3112, 0.6856, 0.6256], ["Y", 0.2092, 0.0759, 0.8232], ["O", 0.6468, 0.3755, 0.7529], ["O", 0.9964, 0.9278, 0.9075], ["O", 0.5219, 0.0275, 0.9004]]}, "definitions": "The barrier for holes is the channel's valence edge less the insulator's, and that for electrons is the insulator's conduction edge less the channel's. By our own rule, the glass's valence edge passes over one filled level for every 20 anions, which in oxides usually puts it 0.2 to 0.7 eV under the highest, and with nitrogen can put it further. Its conduction edge passes over up to as many empty levels that are spread over fewer than ten atoms.", "run_times": ["r²SCAN and HSE06 on the channel's crystal (4 atoms): 11 s on 16 vCPUs (Intel Xeon).", "melt, quench and vibrations of the glass with PET-MAD, 6 runs (98 atoms): 1,055 to 2,148 s each on 4 vCPUs (AMD EPYC, Intel Xeon).", "r²SCAN relaxation of the glass in the DFT code, 6 runs (98 atoms): 150 to 453 s each on 16 vCPUs (AMD EPYC, Intel Xeon).", "levels of the glass in the DFT code, once with HSE06 and twice with dielectric-dependent PBE0, 6 runs (98 atoms): 297 to 705 s each on 16 vCPUs (AMD EPYC, Intel Xeon).", "melt and quench of the insulator on the channel with PET-MAD, 10 runs (283 atoms): 652 to 1,603 s each on 16 vCPUs (AMD EPYC, Intel Xeon).", "r²SCAN relaxation of the stack in the DFT code, 10 runs (373 atoms): 377 to 908 s each on 16 vCPUs (AMD EPYC, Intel Xeon)."]}